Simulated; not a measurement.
{"formula": "C12H18O5", "space_group": "P-1", "property": "electric field gradients and quadrupole couplings", "method": {"name": "r²SCAN+rVV10", "program": "dft", "known_error": "In our tests on 74 crystals, 83 quadrupole couplings of various elements lay typically 10% from the measured ones, and within 25% four times in five, though small ones can be far off."}, "notes": ["The gradients are for atoms at rest. Vzz is the tensor's principal value of largest size. A coupling is the size of eQVzz/h, for the isotope's tabulated quadrupole moment Q (Stone, IAEA, INDC(NDS)-0833, 2021). A site's number counts its element's sites in the structure's order.", "Our tests had no ²H. Where water or a CH₃, NH₃ or NH₄ group turns, a measured coupling is an average, and can be far smaller.", "The remaining notes are on the crystal's structure and ground state.", "In a crystal of molecules, the gap in r²SCAN+rVV10 was typically 35 to 45% narrower than by G₀W₀ in our tests."], "caution": "Some of these results are doubtful; see the notes after them.", "values": {"sites": {"C1": {"Vzz_1e21_V_per_m2": 3.77, "asymmetry": 0.8}, "C2": {"Vzz_1e21_V_per_m2": -1.98, "asymmetry": 0.92}, "C3": {"Vzz_1e21_V_per_m2": 4.35, "asymmetry": 0.1}, "C4": {"Vzz_1e21_V_per_m2": -0.45, "asymmetry": 0.93}, "C5": {"Vzz_1e21_V_per_m2": 0.91, "asymmetry": 0.68}, "C6": {"Vzz_1e21_V_per_m2": 0.78, "asymmetry": 0.64}, "C7": {"Vzz_1e21_V_per_m2": 3.67, "asymmetry": 0.26}, "C8": {"Vzz_1e21_V_per_m2": -0.62, "asymmetry": 0.78}, "C9": {"Vzz_1e21_V_per_m2": 3.58, "asymmetry": 0.3}, "C10": {"Vzz_1e21_V_per_m2": -4.05, "asymmetry": 0.76}, "C11": {"Vzz_1e21_V_per_m2": 0.73, "asymmetry": 0.93}, "C12": {"Vzz_1e21_V_per_m2": -0.65, "asymmetry": 0.95}, "H1": {"Vzz_1e21_V_per_m2": 2.74, "asymmetry": 0.02, "isotope": "2H", "quadrupole_coupling_size_MHz": 0.19, "highest_NQR_line_MHz": 0.143}, "H2": {"Vzz_1e21_V_per_m2": 2.69, "asymmetry": 0.03, "isotope": "2H", "quadrupole_coupling_size_MHz": 0.186, "highest_NQR_line_MHz": 0.141}, "H3": {"Vzz_1e21_V_per_m2": 2.77, "asymmetry": 0.03, "isotope": "2H", "quadrupole_coupling_size_MHz": 0.192, "highest_NQR_line_MHz": 0.145}, "H4": {"Vzz_1e21_V_per_m2": 2.72, "asymmetry": 0.04, "isotope": "2H", "quadrupole_coupling_size_MHz": 0.188, "highest_NQR_line_MHz": 0.143}, "H5": {"Vzz_1e21_V_per_m2": 2.74, "asymmetry": 0.02, "isotope": "2H", "quadrupole_coupling_size_MHz": 0.19, "highest_NQR_line_MHz": 0.143}, "H6": {"Vzz_1e21_V_per_m2": 2.3, "asymmetry": 0.16, "isotope": "2H", "quadrupole_coupling_size_MHz": 0.159, "highest_NQR_line_MHz": 0.126}, "H7": {"Vzz_1e21_V_per_m2": 2.71, "asymmetry": 0.03, "isotope": "2H", "quadrupole_coupling_size_MHz": 0.187, "highest_NQR_line_MHz": 0.142}, "H8": {"Vzz_1e21_V_per_m2": 2.74, "asymmetry": 0.03, "isotope": "2H", "quadrupole_coupling_size_MHz": 0.189, "highest_NQR_line_MHz": 0.144}, "H9": {"Vzz_1e21_V_per_m2": 2.82, "asymmetry": 0.02, "isotope": "2H", "quadrupole_coupling_size_MHz": 0.195, "highest_NQR_line_MHz": 0.147}, "H10": {"Vzz_1e21_V_per_m2": 2.75, "asymmetry": 0.04, "isotope": "2H", "quadrupole_coupling_size_MHz": 0.19, "highest_NQR_line_MHz": 0.144}, "H11": {"Vzz_1e21_V_per_m2": 2.61, "asymmetry": 0.04, "isotope": "2H", "quadrupole_coupling_size_MHz": 0.181, "highest_NQR_line_MHz": 0.137}, "H12": {"Vzz_1e21_V_per_m2": 2.75, "asymmetry": 0.04, "isotope": "2H", "quadrupole_coupling_size_MHz": 0.19, "highest_NQR_line_MHz": 0.145}, "H13": {"Vzz_1e21_V_per_m2": 2.77, "asymmetry": 0.03, "isotope": "2H", "quadrupole_coupling_size_MHz": 0.191, "highest_NQR_line_MHz": 0.145}, "H14": {"Vzz_1e21_V_per_m2": 2.76, "asymmetry": 0.02, "isotope": "2H", "quadrupole_coupling_size_MHz": 0.191, "highest_NQR_line_MHz": 0.144}, "H15": {"Vzz_1e21_V_per_m2": 2.61, "asymmetry": 0.06, "isotope": "2H", "quadrupole_coupling_size_MHz": 0.18, "highest_NQR_line_MHz": 0.138}, "H16": {"Vzz_1e21_V_per_m2": 2.75, "asymmetry": 0.02, "isotope": "2H", "quadrupole_coupling_size_MHz": 0.19, "highest_NQR_line_MHz": 0.143}, "H17": {"Vzz_1e21_V_per_m2": 2.72, "asymmetry": 0.02, "isotope": "2H", "quadrupole_coupling_size_MHz": 0.188, "highest_NQR_line_MHz": 0.142}, "H18": {"Vzz_1e21_V_per_m2": 2.73, "asymmetry": 0.07, "isotope": "2H", "quadrupole_coupling_size_MHz": 0.189, "highest_NQR_line_MHz": 0.145}, "O1": {"Vzz_1e21_V_per_m2": -27.6, "asymmetry": 0.91, "Vzz_axis": "at 90° to its shortest bond (to C)", "isotope": "17O", "quadrupole_coupling_size_MHz": 17.1, "highest_NQR_line_MHz": 4.58}, "O2": {"Vzz_1e21_V_per_m2": -13.3, "asymmetry": 0.36, "Vzz_axis": "at 87° to its shortest bond (to C)", "isotope": "17O", "quadrupole_coupling_size_MHz": 8.2, "highest_NQR_line_MHz": 2.4}, "O3": {"Vzz_1e21_V_per_m2": 12.7, "asymmetry": 0.2, "Vzz_axis": "at 45° to the line to its nearest atom, an H", "isotope": "17O", "quadrupole_coupling_size_MHz": 7.86, "highest_NQR_line_MHz": 2.34}, "O4": {"Vzz_1e21_V_per_m2": -18.3, "asymmetry": 0.92, "Vzz_axis": "at 89° to its shortest bond (to C)", "isotope": "17O", "quadrupole_coupling_size_MHz": 11.3, "highest_NQR_line_MHz": 3.04}, "O5": {"Vzz_1e21_V_per_m2": 27.4, "asymmetry": 0.94, "Vzz_axis": "towards a neighbouring O", "isotope": "17O", "quadrupole_coupling_size_MHz": 16.9, "highest_NQR_line_MHz": 4.53}}}, "structure": {"cell": {"a": 5.937, "b": 6.173, "c": 16.608, "alpha": 91.59, "beta": 89.55, "gamma": 114.73}, "sites": [["C", "2i", 0.0057, 0.2487, 0.0711], ["C", "2i", 0.0121, 0.4427, 0.1264], ["C", "2i", 0.172, 0.4866, 0.8726], ["C", "2i", 0.1739, 0.7591, 0.5519], ["C", "2i", 0.1975, 0.0172, 0.6776], ["C", "2i", 0.2237, 0.0066, 0.5861], ["C", "2i", 0.2399, 0.5583, 0.1775], ["C", "2i", 0.3142, 0.6327, 0.5937], ["C", "2i", 0.4249, 0.7877, 0.1411], ["C", "2i", 0.4326, 0.0695, 0.7256], ["C", "2i", 0.4386, 0.2052, 0.3663], ["C", "2i", 0.4649, 0.119, 0.281], ["H", "2i", -0.0253, 0.6463, 0.5553], ["H", "2i", 0.0576, 0.848, 0.6992], ["H", "2i", 0.0936, 0.0666, 0.5588], ["H", "2i", 0.1372, 0.1564, 0.6954], ["H", "2i", 0.1665, 0.3406, 0.8336], ["H", "2i", 0.1835, 0.9831, 0.0087], ["H", "2i", 0.1953, 0.5162, 0.6398], ["H", "2i", 0.2181, 0.7733, 0.4876], ["H", "2i", 0.3345, 0.577, 0.9104], ["H", "2i", 0.2852, 0.049, 0.2505], ["H", "2i", 0.326, 0.4349, 0.1864], ["H", "2i", 0.3281, 0.3081, 0.3614], ["H", "2i", 0.3465, 0.5143, 0.5495], ["H", "2i", 0.332, 0.0532, 0.4038], ["H", "2i", 0.3325, 0.9051, 0.1301], ["H", "2i", 0.408, 0.136, 0.5687], ["H", "2i", 0.4092, 0.7283, 0.7529], ["H", "2i", 0.495, 0.7504, 0.0839], ["O", "2i", 0.1688, 0.6187, 0.2548], ["O", "2i", 0.183, 0.193, 0.066], ["O", "2i", 0.1959, 0.8538, 0.9727], ["O", "2i", 0.3679, 0.0999, 0.8069], ["O", "2i", 0.3953, 0.705, 0.3032]], "relaxed_in": "r²SCAN+rVV10", "starting_structure": "a measured one from the Crystallography Open Database"}, "ground_state": {"method": "r²SCAN+rVV10", "program": "dft", "energy_above_hull_meV_per_atom": 247, "magnetic_order": "none"}, "notes_on_the_results": {"notes": ["By Löwdin's projections, O1's p orbital along the axis of Vzz holds 1.93 electrons, and the two across it 1.27 each on average; O4's p orbital along the axis of Vzz holds 1.88 electrons, and the two across it 1.43 each on average; O5's p orbital along the axis of Vzz holds 1.02 electrons, and the two across it 1.73 each on average. These counts move charge from anions to cations, so they compare only between sites with like neighbours, and to about 0.03 electron. In our tests such counts followed large changes of a gradient, but not always those of about 10%.", "Where the asymmetry is near 1, Vzz's sign and axis say little.", "The remaining notes are on the crystal's structure and ground state.", "Its volume ends 6% smaller than in the measured structure from which it began. The calculation leaves out thermal and zero-point expansion."]}, "run_times": {"this_property": ["r²SCAN+rVV10 single point with electric field gradients (70 atoms, 84 k-points): 22 s on 16 vCPUs (AMD EPYC).", "r²SCAN+rVV10 single point (70 atoms, 84 k-points): 48 s on 16 vCPUs (AMD EPYC).", "Together these used 19 vCPU-minutes."]}}